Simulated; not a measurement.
{"formula": "CuC6H8O4·2H2O", "space_group": "P-1", "property": "band gap and magnetic moments under pressure", "method": {"name": "r²SCAN+rVV10, from cells of slightly less and more volume with the shape and atoms relaxed, at 0 K", "program": "dft", "known_error": "In our tests of r²SCAN on nine mostly stiff crystals without moments, the gap's dE/d ln V was on average 1.0 eV from the measured one and its dE/dP 7 meV per GPa, though a soft crystal's error per GPa can be many times that, and those tests say nothing of a magnet's slopes."}, "notes": ["Its molecules, chains or layers are only weakly bound to one another, so the modulus, and any slope per GPa, is rough.", "The remaining notes are on the crystal's structure and ground state.", "r²SCAN binds monovalent Cu in oxides too weakly against divalent Cu and the metal, by about 0.1 eV for each Cu atom in our test against measurement. So it makes Cu₂O unstable against CuO and Cu, though the real one is stable.", "Without a U, the gap in r²SCAN+rVV10 of a compound with moments on an open d shell can be several times too narrow.", "r²SCAN+rVV10 can choose the wrong magnetic order, or give one to a crystal that really has none."], "caution": "Some of these results are doubtful; see the notes after them.", "values": {"gap_slope_with_pressure_meV_per_GPa": 43.0, "gap_slope_with_log_volume_eV": -0.92, "least_direct_gap_slope_with_log_volume_eV": 1.45, "log_moment_slope_with_log_volume": null, "hydrostatic_bulk_modulus_GPa": 21.3}, "structure": {"cell": {"a": 3.719, "b": 4.735, "c": 11.396, "alpha": 82.76, "beta": 83.28, "gamma": 85.82}, "sites": [["Cu", "1a", 0, 0, 0], ["H", "2i", 0.1258, 0.7912, 0.4415], ["H", "2i", 0.2328, 0.6719, 0.6606], ["H", "2i", 0.2209, 0.4032, 0.3063], ["H", "2i", 0.2307, 0.3931, 0.0963], ["H", "2i", 0.3274, 0.2925, 0.5225], ["H", "2i", 0.4283, 0.0955, 0.1485], ["C", "2i", -0.0468, 0.5004, 0.3326], ["C", "2i", 0.0557, 0.3843, 0.5482], ["C", "2i", 0.1505, 0.2765, 0.7662], ["O", "2i", 0.0061, 0.6923, 0.1285], ["O", "2i", 0.376, 0.0777, 0.7448], ["O", "2i", 0.3348, 0.2041, 0.0755]], "relaxed_in": "r²SCAN+rVV10", "starting_structure": "a measured one from the Crystallography Open Database"}, "ground_state": {"method": "r²SCAN+rVV10", "program": "dft", "energy_above_hull_meV_per_atom": 115, "band_gap_eV": 1.73, "magnetic_order": "ferromagnetic", "kind_of_order_is_decided_in_this_method": false}, "notes_on_the_results": {"notes": ["With 2% less and more volume (steps of 0.02 in ln V), and the shape and atoms relaxed, in the same magnetic order, the pressure changes by +0.46 and −0.39 GPa, which is a bulk modulus of 21.3 GPa. Each 1% of volume changes a by 0.52%, b by 0.41% and c by 0.07%, and the angles too.", "The r²SCAN+rVV10 gap changes by +19 meV when squeezed and by −18 meV when stretched, so dE/d ln V is −0.92 eV and dE/dP is 43.0 meV per GPa.", "The least direct gap changes by −31 meV when squeezed and by +27 meV when stretched, so its dE/d ln V is 1.45 eV and its dE/dP is −68.3 meV per GPa.", "The moments are too weak for a slope, at 0.045 μB per atom. From the squeezed cell to the stretched one, the integral of the spin density's size is 0.045, 0.045 and 0.045 μB per atom.", "A slope of under 1 eV in the volume is within the method's error, so even its sign is unsure.", "The remaining notes are on the crystal's structure and ground state.", "Its volume ends 7% smaller than in the measured structure from which it began. The calculation leaves out thermal and zero-point expansion.", "The magnetic order is undecided, since the lowest states are too close to rank with confidence.", "The gap depends on the order: in r²SCAN+rVV10 and on the same k-points, another state, with opposed spins and no net moment, has a gap that is 0.20 eV wider."]}, "run_times": {"this_property": ["r²SCAN+rVV10 relaxation in a fixed cell, 11 runs (25 atoms, 210 k-points, spin-polarised): from 27 s (1 step) to 71 s (8 steps) on 16 vCPUs (AMD EPYC), summing to 8.8 min.", "r²SCAN+rVV10 single point with band energies, 3 runs (25 atoms, 210 k-points, bands at 74 k-points, spin-polarised): 20 to 24 s each on 16 vCPUs (AMD EPYC), summing to 66 s.", "Together these used 2.7 vCPU-hours."]}}